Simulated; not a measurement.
{"property": "migration barrier of a dopant or an impurity", "host": "CdTe", "host_structure": "zinc-blende", "guest": "Ti", "defect": "interstitial Ti", "charge": 2, "unpaired_electrons": 2, "choice_of_charge": "A rough first look in r²SCAN tried the charges +4, +3, +2, +1 and 0, and set aside 0, for which it had no lowest form that held its carriers. This one was taken as the lowest of the rest over part of the gap. It needn't be the stable one at a given Fermi level.", "definition": "The highest point of the lowest path that was found on which the guest can travel without end in at least one direction, counted from the defect's lowest form (a form is a relaxed local minimum), at a fixed charge and spin. As for diffusion in equilibrium, the path needn't pass through that form, though a guest that starts there has to get out of it first. The guest may take a host atom's site while that atom stays beside it (within 3.3 Å for the lowest form, unless the path has a lower one, and about 4.7 Å on the way, or 0.3 Å more in the larger cell). It leaves out the energy to form the defect, and any trapping at others.", "method": "Plane-wave PAW DFT in our DFT code, on the host's r²SCAN lattice, with the supercell fixed and all atoms free. Forms were relaxed from many starts and joined by climbing-image elastic bands, in r²SCAN at 420 eV, in 64 sites with 2×2×2 k-points. The search then went on from its low forms and hops in 128 sites with one mean-value k-point. In all it took 59 relaxations and 21 bands in r²SCAN. r²SCAN's barrier is from single points on the deciding structures, at 520 eV with 2×2×2 k-points. HSE06's adds to each of those the change from r²SCAN to HSE06 in the 64-site cell, where both relaxed the forms and the bands. HSE06 had no search of its own. The number of unpaired electrons was held, and a path on which it changes could be lower. A charged cell has a uniform background, and no correction, which would nearly cancel in a barrier. There is no zero-point, thermal, spin–orbit or added dispersion term.", "known_errors": "Against measured barriers of interstitials, r²SCAN missed 13 in covalent semiconductors, mostly silicon, by 0.11 eV on average (at worst 0.75 too low); 5 of H, Li and He in TiO₂, SnO₂ and In₂O₃ by 0.42 eV on average (at worst 1.15 too low); and 10 loosely measured ones, most in nitrides, by 0.43 eV on average (at worst 1.15 too low). HSE06 did about as well. None was of a halogen or in HfO₂, ZrO₂ or Al₂O₃, and a measured barrier can include trapping or be along a harder direction. The search can miss a lower form or path. A second one, with other random starts and twice the effort, moved 3 of 97 barriers by over 0.1 eV. VASP, on the same structures, came within 0.02 eV of 18 r²SCAN barriers of closed-shell defects in hosts with a gap, on average, and 0.11 at worst.", "migration_barrier_eV": {"r2SCAN": 0.7, "HSE06": null}, "r2SCAN_barrier_is_for_travel": "in all three dimensions", "why_null": {"HSE06": "The runs for its lowest form or its highest saddle gave no result."}, "directions": {"about": "These are r²SCAN's as relaxed, and those by extent count from form A. Directions and planes are in the conventional cell, and stand for their equivalents, which together may span more dimensions than one path does. All but the lowest had a lighter search, and so are upper bounds.", "r2SCAN_barriers_by_extent_of_travel_eV": {"in all three dimensions": 0.71}}, "path": {"about": "Structures and energies here are r²SCAN's as relaxed, before the final single points, and energies count from form A. A letter stands for all of a form's copies by symmetry, and a hop may be taken either way. Up to five of the lowest forms are listed, with those on the path. Other atoms than those named may lie well off their sites.", "forms": {"A": {"r2SCAN_energy_eV": 0.0, "is": "Ti between the sites. Nearest to the guest are 4 Te at 2.83 to 2.84 Å and 6 Cd at 3.43 Å."}, "B": {"r2SCAN_energy_eV": 0.03, "is": "Ti between the sites. Nearest to the guest are 6 Te at 3.10 to 3.21 Å and 4 Cd at 3.13 to 3.15 Å."}, "C": {"r2SCAN_energy_eV": 0.21, "is": "Ti on a site of Cd, with a displaced Cd atom 3.2 Å from it. Nearest to the guest are 4 Te at 2.78 to 2.84 Å and 1 Cd at 3.17 Å."}, "D": {"r2SCAN_energy_eV": 0.53, "is": "Ti on a site of Cd, with a displaced Cd atom 2.9 Å from it. Nearest to the guest are 4 Te at 2.77 to 2.78 Å and 1 Cd at 2.94 Å."}}, "hops": [{"hop": 1, "between": ["A", "B"], "largest_moves": "Ti by 2.8 Å", "r2SCAN_energies_along_it_eV": [0.0, 0.08, 0.49, 0.71, 0.5, 0.16, 0.03], "is_the_highest": true, "its_moments_or_occupations_change_on_the_way": true}], "a_sequence_of_hops_that_repeats": [1, 1], "at_the_highest_saddle": "Nearest to the guest are 3 Te at 2.75 Å and 3 Cd at 3.06 Å."}, "r2SCAN_as_relaxed_by_sites_in_the_supercell_eV": {"64": 0.69, "128": 0.71, "64, for the larger cell's form and saddle": 0.69}, "structures": {"about": "The cells are the host's r²SCAN ones. The atoms are those within 4.5 Å of the guest, in Å from it, as r²SCAN relaxed them. The saddle needn't lie beside the lowest form.", "space_group": "F-43m (216)", "conventional_cell_ang": [[6.557, 0.0, 0.0], [0.0, 6.557, 0.0], [0.0, 0.0, 6.557]], "supercell_ang": [[0.0, 13.115, 13.115], [13.115, 0.0, 13.115], [13.115, 13.115, 0.0]], "lowest_form": ["Ti 0.00 0.00 0.00", "Te 1.63 -1.64 -1.64", "Te 1.63 1.64 1.64", "Te -1.64 1.64 -1.64", "Te -1.64 -1.64 1.64", "Cd 0.00 -3.43 0.00", "Cd 0.00 0.00 -3.43", "Cd 0.00 3.43 0.00", "Cd 0.00 0.00 3.43", "Cd 3.43 0.00 0.00", "Cd -3.43 0.00 0.00"], "highest_saddle": ["Ti 0.00 0.00 0.00", "Te 2.52 -0.77 -0.77", "Te -0.78 -0.77 2.52", "Te -0.78 2.52 -0.77", "Cd -2.73 0.97 0.97", "Cd 0.98 -2.73 0.97", "Cd 0.98 0.97 -2.73", "Cd -2.41 -2.40 -2.40", "Te -0.78 -0.77 -4.06", "Te -0.78 -4.06 -0.77", "Te -4.08 -0.77 -0.77", "Te 2.49 2.50 2.50", "Cd 0.90 0.91 4.21", "Cd 0.90 4.21 0.91", "Cd 4.21 0.91 0.91"]}, "warnings_in_any_run_including_those_set_aside": {"cutoff_below_recommended": "The cutoff of 420 eV is below the recommended 500 eV.", "changed_orbitals": "An atom's p, d or f electrons moved to other orbitals or atoms between two SCF runs.", "neb_electronic_states": "The barrier may be based on energies from two different electronic states.", "neb_end_point": "The last end point is at least 0.289 eV higher than another geometry on the same side of the energy maximum, so the barrier from this end point is underestimated."}, "run_times": ["a first look at one charge, with several r²SCAN relaxations side by side, in our DFT code (65 atoms): 5,320 s on 16 vCPUs (AMD EPYC).", "a stretch of the search, which is many r²SCAN relaxations and elastic bands, in our DFT code, 8 runs (65 to 129 atoms): 1,145 to 7,993 s each on 32 vCPUs (AMD EPYC).", "r²SCAN single point, in our DFT code, 4 runs (65 atoms): 75 to 305 s each on 16 vCPUs (AMD EPYC).", "r²SCAN single point, at the higher cutoff and on the finer mesh, in our DFT code, 3 runs (129 atoms): 542 to 991 s each on 16 vCPUs (AMD EPYC).", "r²SCAN single point, at the higher cutoff and on the finer mesh, in our DFT code, 3 runs (129 atoms): 590 to 791 s each on 32 vCPUs (AMD EPYC).", "relaxations in r²SCAN and then in HSE06, in our DFT code, 3 runs (65 atoms): 734 to 1,223 s each on 32 vCPUs (AMD EPYC, Intel Xeon).", "elastic bands in r²SCAN and then in HSE06, with their ends' relaxations, in our DFT code (65 atoms): 3,536 s on 32 vCPUs (Intel Xeon)."]}